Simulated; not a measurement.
{"formula": "Cs2IrI2Cl4", "space_group": "I4/mmm", "property": "relaxed structure and formation energy", "method": {"name": "r²SCAN+rVV10", "program": "Our DFT code, and our DFT code for spin–orbit coupling, in r²SCAN's locally collinear form"}, "notes": ["A learned potential took the relaxation's first steps, and DFT finished it. No distortion of lower symmetry was looked for, except any that an order of spins or orbitals brings, so the crystal may be unstable against one.", "The hull is built from a list of measured and predicted phases of these elements, in the same method. Most of those were relaxed by a learned potential and then loosely by DFT, which in a few left the potential's cell as it was.", "In our tests the cohesive energies of 22 transition metals missed by 0.4 eV per atom on average, and a compound carries its elements' errors in proportion.", "The states at the Fermi level are averaged over about 0.1 eV.", "The formation energy is relative to bcc Cs, fcc Ir, solid I₂ and Cl₂ molecules.", "Our list of phases has no other structure of this formula, so none was compared.", "Without a U, r²SCAN+rVV10 can turn an insulating oxide or halide with moments into a metal.", "The magnetic orders were compared without spin–orbit coupling, which is strong on Ir, and can change which is lowest.", "r²SCAN+rVV10 can give a metal moments that are too large, or that the real one lacks, and can choose the wrong order."], "caution": "Some of these results are doubtful; see the notes after them.", "values": {"formation_energy_eV_per_atom": -1.32, "energy_above_hull_meV_per_atom": 21, "cohesive_energy_eV_per_atom": 3.24, "band_gap_eV": 0.0, "states_at_fermi_level_per_eV_per_atom": 0.51, "unenhanced_sommerfeld_coefficient_mJ_per_K2_per_mol_of_atoms": 1.2, "density_g_per_cm3": 4.97, "volume_Å3_per_atom": 31.67, "magnetic_order": "ferromagnetic", "kind_of_order_is_decided_in_this_method": true, "net_moment_μB_per_formula_unit": 1.0, "formation_energy_with_spin_orbit_eV_per_atom": -1.341, "band_gap_with_spin_orbit_eV": 0.0, "states_at_fermi_level_with_spin_orbit_per_eV_per_atom": 0.16, "dimensions_of_bonding": 3, "is_polar": false, "nearest_neighbours_Å": {"Ir–Cl": 2.35, "Ir–I": 2.65, "Cs–Cl": 3.64}, "neighbours": {"Cs": "8 Cl at 3.64 Å and 4 I at 3.95 Å [distorted CsCl₈I₄ cuboctahedron]", "Ir": "4 Cl at 2.35 Å and 2 I at 2.65 Å [IrCl₄I₂ octahedron]", "I": "1 Ir at 2.65 Å and 4 Cs at 3.95 Å", "Cl": "1 Ir at 2.35 Å and 4 Cs at 3.64 Å"}, "lowest_mixture_of_other_formulas": [{"formula": "Cs2IrCl6", "space_group": "Fm-3m", "share_of_atoms": 0.556, "formation_energy_eV_per_atom": -1.55, "structure_is_from": "the Materials Project"}, {"formula": "IrI3", "space_group": "C2/m", "share_of_atoms": 0.198, "formation_energy_eV_per_atom": -0.197, "structure_is_from": "the Materials Project"}, {"formula": "CsCl", "space_group": "Pm-3m", "share_of_atoms": 0.148, "formation_energy_eV_per_atom": -2.341, "structure_is_from": "the Materials Project"}, {"formula": "CsI3", "space_group": "Pnma", "share_of_atoms": 0.099, "formation_energy_eV_per_atom": -0.954, "structure_is_from": "the Materials Project"}], "energy_above_that_mixture_meV_per_atom": 21}, "structure": {"cell": {"a": 7.862, "c": 9.224}, "sites": [["Cs", "4d", 0, 0.5, 0.25], ["Ir", "2a", 0, 0, 0], ["I", "4e", 0, 0, 0.2877], ["Cl", "8h", 0.2117, 0.2117, 0]], "relaxed_in": "r²SCAN+rVV10", "before_relaxation": {"source": "a calculated one from the Alexandria database", "space_group": "I4/mmm", "cell": {"a": 8.047, "c": 10.025}, "sites": [["Cs", "4d", 0, 0.5, 0.25], ["Ir", "2a", 0, 0, 0], ["I", "4e", 0, 0, 0.268], ["Cl", "8h", 0.2076, 0.2076, 0]]}}, "notes_on_the_results": {"notes": ["The values with spin–orbit coupling rest on a further run, with no atom moved and the spins started along c. All the others leave it out. In our tests on six compounds, our DFT code and VASP differed by 0.01 eV per atom on average in the coupling's effect on the formation energy. The states vary steeply with energy near the Fermi level, so their average can be far from the density at that level itself.", "The Ir ions lie on a symmetry axis and, by a rough count from the net moment, may have their d level partly filled. Uniform strains that split it led to no clearly lower state, but no run started from a Jahn–Teller distortion that alternates from ion to ion. So r²SCAN+rVV10 could have missed a gap that needs such a distortion, or an order of the orbitals or charges.", "Spin–orbit coupling's change in the states at the Fermi level is so large that it may come from a sharp peak in the density of states, and is then unreliable.", "Spin–orbit coupling takes its largest spin moment from 0.45 to 0.22 μB.", "With spin–orbit coupling, Ir's spin density can point many ways within each atom, and r²SCAN has no unique form for that. The run with it takes the locally collinear form, which follows the spin's direction at each point. The gap and Ir's spin can depend strongly on that choice, and on the code. The projected form, which is our DFT code's default and takes only the spin along one axis, tends to give narrower gaps, and the multicollinear form wider ones. None is known to be the most accurate. We haven't tested this form's energies or densities of states against another code."], "on_the_method": {"known_error": "On compounds with a large volume per atom in our tests, it missed measured formation enthalpies by 0.06 eV per atom and volumes by 1.7% on average. Its competing phases and elements may have used any of our builds. Put on one zero, their energies agreed within 0.13 meV per atom in nine of ten, but about one magnetic run in fifty ended in another state."}}, "run_times": {"relaxation_and_ground_state": ["The learned potential PET-MAD, first guess at the structure, which DFT may not use (9 atoms): 10 s on 4 vCPUs (AMD EPYC).", "Our DFT code, r²SCAN+rVV10 single point, 10 runs (9 atoms): from 9 s (5×5×5 k-mesh, light settings) to 25 s (4×4×4 k-mesh, spin-polarised, light settings) on 4 vCPUs (Intel Xeon), summing to 2.8 min.", "Our DFT code, r²SCAN+rVV10 single point, 9 runs (spin-polarised): from 4 s (9 atoms, 256 k-points, light settings) to 12 min (36 atoms, 128 k-points) on 16 vCPUs, summing to 16 min.", "Our DFT code, r²SCAN+rVV10 relaxation, 4 runs (spin-polarised): from 13 s (9 atoms, 128 k-points, 7 steps) to 81 s (18 atoms, 256 k-points, 5 steps) on 16 vCPUs, summing to 2.1 min.", "Our DFT code, r²SCAN+rVV10 single point (18 atoms, 48 k-points, spin-polarised, light settings): 38 s on 16 vCPUs (Intel Xeon).", "Our DFT code, r²SCAN+rVV10 single point with band energies, 3 runs (9 atoms, 8×8×8 k-mesh, spin-polarised): from 12 s (bands at 94 k-points) to 25 s (bands at 17 k-points) on 16 vCPUs, summing to 60 s.", "Our DFT code, r²SCAN+rVV10 single point (9 atoms, 4×4×4 k-mesh, with the density of states on a finer mesh, spin-polarised): 57 s on 16 vCPUs (Intel Xeon).", "Our DFT code, r²SCAN+rVV10+SOC single point (9 atoms, 4×4×4 k-mesh, with the density of states on a finer mesh): 64 s on 16 vCPUs (Intel Xeon).", "Together these used 5.9 vCPU-hours."]}}